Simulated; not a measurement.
{"formula": "RbCrUO6(OH)·H2O", "space_group": "P2_1/c", "property": "relaxed structure and formation energy", "method": {"name": "r²SCAN", "program": "dft", "known_error": "On compounds of Pa to Cm in our tests, with or without rVV10, it missed over 50 measured formation enthalpies by 0.07 to 0.08 eV per atom and 147 volumes by 2.2% on average. Its competing phases and elements may have used any of our builds. Put on one zero, their energies agreed within 0.13 meV per atom in nine of ten, but about one magnetic run in fifty ended in another state."}, "notes": ["The values with spin–orbit coupling rest on a further run, with no atom moved. All the others leave it out. With Pa to Cm we haven't tested the coupling's effect on the formation energy against measurement, and it can differ much between functionals and between programs.", "The hull is built from a list of measured and predicted phases of these elements, in the same method. Most of those were relaxed by a learned potential and then loosely by DFT, which in a few left the potential's cell as it was.", "In our tests the cohesive energies of 22 transition metals missed by 0.4 eV per atom on average, and a compound carries its elements' errors in proportion.", "In our tests the cohesive energies of Th to Cm missed by up to 1 eV per atom.", "The formation energy leaves out zero-point energy, which matters with so much hydrogen.", "A label such as O1 counts that element's sites, in the structure's order.", "Our list of phases has no other structure of this formula, so none was compared.", "Uranium has no stable isotope, so this crystal is radioactive.", "Where empty 5f levels set the gap, that in r²SCAN can be far narrower than a hybrid functional's, and we haven't tested it against measurement.", "With spin–orbit coupling a gap in r²SCAN is usually too narrow, so it needn't be nearer the real one than the gap without."], "caution": "Some of these results are doubtful; see the notes after them.", "values": {"formation_energy_eV_per_atom": -2.079, "energy_above_hull_meV_per_atom": 0, "cohesive_energy_eV_per_atom": 4.9, "band_gap_eV": 2.47, "gap_is_direct": true, "least_direct_gap_eV": 2.47, "density_g_per_cm3": 4.14, "volume_Å3_per_atom": 14.5, "magnetic_order": "none", "formation_energy_with_spin_orbit_eV_per_atom": -2.087, "band_gap_with_spin_orbit_eV": 2.2, "least_direct_gap_with_spin_orbit_eV": 2.2, "dimensions_of_bonding": 3, "is_polar": false, "nearest_neighbours_Å": {"O–H": 0.97, "Cr–O": 1.6, "U–O": 1.79, "Rb–O": 2.93}, "neighbours": {"Rb": "8 O at 2.93 to 3.27 Å [2 more O at 3.81 to 3.90 Å]", "Cr": "4 O (1 at 1.60, 2 at 1.65 and 1 at 1.66 Å) [CrO₄ tetrahedron]", "U": "7 O (2 at 1.79 to 1.80 and 5 at 2.33 to 2.41 Å, the nearest two 179° apart) [distorted UO₇ pentagonal bipyramid]", "O1": "2 H at 0.97 Å (105° apart) and 2 Rb at 2.96 and 3.07 Å (Rb–O–Rb 102°)", "O2": "1 Cr at 1.60 Å and 2 Rb at 3.12 and 3.17 Å", "O3": "1 U at 1.79 Å and 1 Rb at 2.93 Å", "O4": "1 Cr at 1.65 Å, 1 U at 2.41 Å and 1 Rb at 2.95 Å", "O5": "1 U at 1.80 Å and 2 Rb at 3.09 and 3.27 Å", "O6 and O8": "1 Cr at 1.65 to 1.66 Å and 1 U at 2.33 to 2.37 Å", "O7": "1 H at 0.97 Å and 2 U at 2.36 and 2.37 Å (U–O–U 111°)", "H1, H2 and H3": "1 O at 0.97 Å, facing 1 O at 1.90 to 1.97 Å (O–H···O 152 to 174°)"}, "shortest_distances_of_other_pairs_Å": {"Cr–U": 3.68, "Rb–Cr": 3.68, "U–U": 3.9}, "lowest_mixture_of_other_formulas": [{"formula": "Rb2Cr2UO10", "space_group": "P-1", "share_of_atoms": 0.536, "formation_energy_eV_per_atom": -2.375, "structure_is_from": "the Materials Project"}, {"formula": "H2O", "space_group": "Cmc2_1", "share_of_atoms": 0.321, "formation_energy_eV_per_atom": -1.045, "structure_is_from": "the Materials Project"}, {"formula": "UO3", "space_group": "I4/mmm", "share_of_atoms": 0.143, "formation_energy_eV_per_atom": -3.24, "structure_is_from": "our own calculations"}], "energy_above_that_mixture_meV_per_atom": -7}, "measured": ["Measured at an unlisted temperature: a = 7.970 Å, b = 11.835 Å, c = 9.237 Å and β = 113.07° (Unruh et al., Journal of Solid State Chemistry, 2011; COD 1563068). The relaxed volume is 1.3% larger. In the measured cell, the relaxed fractional coordinates put every atom but H within 0.18 Å of its measured place, and every H within 0.27 Å. A measured place of H is often rough, above all where it was found with X-rays, which hardly see H and put it too near the atom that it is bonded to.", "Measured: volume 14.31 Å³/atom (296 K, diffraction)."], "structure": {"cell": {"a": 8.23, "b": 11.599, "c": 9.224, "beta": 112.78}, "sites": [["Rb", "4e", 0.086, 0.2138, 0.4892], ["Cr", "4e", 0.298, 0.6428, 0.4788], ["U", "4e", 0.477, 0.5761, 0.1798], ["O", "4e", 0.0277, 0.6075, 0.7597], ["O", "4e", 0.1026, 0.62, 0.3519], ["O", "4e", 0.2837, 0.4916, 0.145], ["O", "4e", 0.2938, 0.7434, 0.0844], ["O", "4e", 0.3314, 0.1622, 0.2904], ["O", "4e", 0.3666, 0.5292, 0.5932], ["O", "4e", 0.4036, 0.5831, 0.9049], ["O", "4e", 0.4341, 0.6713, 0.3892], ["H", "4e", 0.0237, 0.0324, 0.7775], ["H", "4e", 0.1543, 0.5937, 0.8045], ["H", "4e", 0.4275, 0.6591, 0.8729]], "relaxed_in": "r²SCAN", "before_relaxation": {"source": "a measured one from the Crystallography Open Database", "space_group": "P2_1/c", "cell": {"a": 7.97, "b": 11.835, "c": 9.237, "beta": 113.07}, "sites": [["Rb", "4e", 0.0932, 0.2104, 0.4895], ["Cr", "4e", 0.3085, 0.6445, 0.4839], ["U", "4e", 0.477, 0.5768, 0.1782], ["O", "4e", 0.0145, 0.6107, 0.7464], ["O", "4e", 0.1063, 0.6232, 0.3549], ["O", "4e", 0.2703, 0.5037, 0.1369], ["O", "4e", 0.3013, 0.743, 0.088], ["O", "4e", 0.3188, 0.1533, 0.285], ["O", "4e", 0.3735, 0.5331, 0.5972], ["O", "4e", 0.4119, 0.5831, 0.9073], ["O", "4e", 0.4506, 0.6712, 0.3946], ["H", "4e", 0.054, 0.044, 0.795], ["H", "4e", 0.137, 0.592, 0.814], ["H", "4e", 0.425, 0.652, 0.86]]}}, "notes_on_the_results": {"notes": ["DFT reaches this structure both by itself and after a learned potential has taken the relaxation's first steps. No distortion of lower symmetry was looked for, except any that an order of spins or orbitals brings, so the crystal may be unstable against one.", "Through its 4 O, Cr shares corners with 3 U. Through its 7 O, U shares an edge with 1 U, and corners with 3 Cr. That count leaves out Rb.", "The formation energy is relative to bcc Rb, antiferromagnetic bcc Cr, α-U, O₂ molecules and H₂ molecules.", "The relaxed crystal is itself among the listed phases, and the Materials Project or the COD lists a sample in its space group.", "No moments survive from a start with parallel spins.", "The band gap is direct, at a point near k = (0.5, 0, −0.21). The conduction bands are as low at the zone-boundary point k = (0.5, 0, 0), to within 0.01 eV. Here k is in the reciprocal axes of the conventional cell.", "Its band edges weren't searched for again with spin–orbit coupling, so its gap with that may be too wide."]}, "run_times": {"relaxation_and_ground_state": ["The learned potential PET-OMat, first guess at the structure, which DFT may not use (56 atoms): 22 s on 4 vCPUs (AMD EPYC).", "r²SCAN single point, 3 runs (56 atoms): from 22 s (12 k-points, spin-polarised) to 26 s (48 k-points) on 16 vCPUs (AMD EPYC), summing to 74 s.", "r²SCAN single point (56 atoms, 8 k-points): 44 s on 4 vCPUs (AMD EPYC).", "r²SCAN relaxation, 2 runs (56 atoms): 2.5 min (8 k-points, 8 steps) and 3.8 min (12 k-points, 14 steps) on 16 vCPUs (AMD EPYC).", "r²SCAN single point with band energies, 3 runs (56 atoms, 12 k-points): from 17 s (bands at 10 k-points) to 40 s (bands at 63 k-points) on 16 vCPUs (AMD EPYC), summing to 96 s.", "r²SCAN+SOC single point with band energies (56 atoms, 8 k-points, bands at 15 k-points): 54 s on 16 vCPUs (AMD EPYC).", "Together these used 2.8 vCPU-hours."]}}